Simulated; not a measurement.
{"formula": "CaY2S4", "space_group": "Pnma", "property": "refractive index and optical absorption", "method": {"name": "r²SCAN by independent particles, moved to HSE06's gap, without excitons, local fields, phonons or spin–orbit coupling", "program": "dft", "known_error": "In our tests on 54 crystals with direct gaps over 1.2 eV, it missed the refractive index measured below the gap by 3% on average, while Abbe numbers were about a quarter too high, and absorption near the edge was often only half the measured."}, "notes": ["The onsets share the error of HSE06's gap. In our tests on 150 semiconductors to which it gave 1 to 4 eV, HSE06 missed the measured gap by 0.3 eV on average, and was up to about 1 eV too narrow in ionic ones.", "The remaining notes are on the crystal's structure and ground state.", "A crystal with this formula and space group has been made, but this one began from another, predicted structure, and needn't have the same arrangement of atoms.", "The gap in r²SCAN is typically 20 to 30% too narrow, by our tests."], "caution": "The crystal's structure or ground state is in some doubt; see the notes after the results.", "structure": {"cell": {"a": 11.997, "b": 3.927, "c": 14.092}, "sites": [["Ca", "4c", 0.247, 0.25, 0.1633], ["Y", "4c", 0.0626, 0.25, 0.3861], ["Y", "4c", 0.0887, 0.25, 0.9024], ["S", "4c", 0.092, 0.25, 0.5771], ["S", "4c", 0.2972, 0.25, 0.8176], ["S", "4c", 0.3696, 0.25, 0.5363], ["S", "4c", 0.4624, 0.25, 0.2834]], "relaxed_in": "r²SCAN", "starting_structure": "a calculated one from the Alexandria database"}, "values": {"refractive_index_at_long_wavelengths": 2.36, "electronic_permittivity": 5.55, "refractive_index_at_589_nm": 2.48, "refractive_index_at_589_nm_by_polarisation": {"along a": 2.45, "along b": 2.5, "along c": 2.5}, "birefringence_at_long_wavelengths": 0.046, "birefringence_at_589_nm": 0.055, "abbe_number": null, "onset_of_direct_absorption_at_1_per_μm_eV": 3.37, "onset_above_band_gap_eV": 0.66, "onset_of_direct_absorption_at_10_per_μm_eV": 3.96, "direct_absorption_at_589_nm_per_μm": 0, "efficiency_of_an_ideal_solar_cell_0.5_μm_thick_by_direct_absorption_percent": 2.4}, "ground_state": {"method": "r²SCAN", "program": "dft", "energy_above_hull_meV_per_atom": 22, "magnetic_order": "none"}, "notes_on_the_results": {"notes": ["Every transition is moved up by 0.54 eV, which makes the least direct gap 2.71 eV, as in HSE06. That is also its band gap.", "The transition across r²SCAN's least direct gap, at Γ, is forbidden or nearly so: its Kane energy 2|p|²/m is under 0.01 eV. The first transition at that point whose mean Kane energy is 1 eV or more lies 0.81 eV higher.", "Direct absorption that is under 1 per μm, but can still matter in a thick piece, begins at the least direct gap of 2.71 eV.", "Some polarisation reaches 1 per μm at 3.19 eV, and at 3.45 eV all of them do, a spread of 0.26 eV. By axis, it is first reached at 3.38 eV along a, 3.45 eV along b and 3.19 eV along c.", "Up to 10 eV, the mean ε₂, smoothed by 0.1 eV, has peaks of 7.7 at 4.7 eV and 8.1 at 6.6 eV.", "The mean index rises by 0.1067 from 656 to 486 nm, for an Abbe number of 13.9, which doesn't count, since the crystal absorbs at or near those wavelengths.", "Sunlight (AM1.5G) offers 3.9 mA/cm² above the band gap of 2.71 eV, of which a film 500 nm thick on a mirror, with no reflection at its front, absorbs 1.1. With only the radiative loss of a perfect absorber with that gap, a film's efficiency would be 2.4%.", "The remaining notes are on the crystal's structure and ground state.", "The crystal lies 22 meV per atom above another structure of this formula, one from the Materials Project in space group Pnma too but with its atoms arranged differently."]}, "run_times": {"this_property": ["HSE06 single point with band energies (28 atoms, 12 k-points, bands at 3 k-points): 26 s on 32 vCPUs (AMD EPYC).", "r²SCAN single point with independent-particle optics (28 atoms, 24 k-points, 294 bands, k·p interpolation between the k-points): 4.2 min on 4 vCPUs (AMD EPYC).", "r²SCAN single point with independent-particle optics (28 atoms, 24 k-points, 1 k-point for the optics, 108 empty bands): 55 s on 4 vCPUs (AMD EPYC).", "Together these used 34 vCPU-minutes."]}}